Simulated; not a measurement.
{"formula": "AgAuSb4", "space_group": "P2_1/c", "property": "plasma frequency and Fermi velocity", "method": {"name": "r²SCAN+rVV10", "program": "The DFT code and BoltzTraP2 26.3.1", "known_error": "In our tests on 28 metals, its plasma frequencies missed the measured ones by 13% in the median and were mostly too high, most of all in the magnets Fe and FeSn, at 1.7 and 2.6 times the measured."}, "notes": ["BoltzTraP2 interpolated the bands from 510 irreducible k-points. The sums over the Fermi surface are at 300 K, without spin–orbit coupling. The plasma frequency is Drude's, unscreened. All electrons are taken to have one mean free path λ, which isn't calculated. Correlations that make electrons heavier are left out."], "values": {"plasma_frequency_eV": 4.53, "rms_fermi_velocity_1e5_m_per_s": 7.07, "resistivity_times_mean_free_path_1e-16_ohm_m2": 18.1, "lowest_plasma_frequency_eV": 4.44, "highest_plasma_frequency_eV": 4.66, "resistivity_times_mean_free_path_along_best_axis_1e-16_ohm_m2": 17.1, "resistivity_times_mean_free_path_along_worst_axis_1e-16_ohm_m2": 19.1}, "structure": {"cell": {"a": 6.725, "b": 6.712, "c": 6.7, "beta": 90.48}, "sites": [["Ag", "2a", 0, 0, 0], ["Au", "2d", 0.5, 0, 0.5], ["Sb", "4e", 0.1248, 0.1231, 0.3787], ["Sb", "4e", 0.377, 0.6237, 0.3745]], "relaxed_in": "r²SCAN+rVV10", "starting_structure": "a calculated one from the Alexandria database"}, "ground_state": {"method": "r²SCAN+rVV10", "program": "dft", "energy_above_hull_meV_per_atom": 74, "magnetic_order": "none"}, "notes_on_the_results": {"notes": ["The plasma frequency is 4.66 eV along b, 4.50 at 15° from [10−1] and 4.44 at 15° from [101], with a root mean square of 4.53. On their own k-mesh, these sums have 0.40 states per eV and atom at the Fermi level.", "The resistivity times λ is 17.1 × 10⁻¹⁶ Ω m² along b, 18.2 at 15° from a and 19.1 at 15° from the normal to the ab plane, with a harmonic mean of 18.1."]}, "run_times": {"this_property": ["r²SCAN+rVV10 single point with band energies, 5 runs (12 atoms, 150 k-points): from 12 s (bands at 78 k-points) to 29 s (bands at 320 k-points) on 16 vCPUs (AMD EPYC), summing to 1.8 min.", "BoltzTraP2, band interpolation and Boltzmann transport, 3 runs (12 atoms): from 3 s (5 bands, 510 irreducible k-points) to 5 s (5 bands, 200 irreducible k-points) on 4 vCPUs (AMD EPYC), summing to 12 s.", "Together these used 30 vCPU-minutes."]}}